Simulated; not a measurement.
{"material": "amorphous Zr₆₇Hf₂₅Ta₈ oxide", "nominal_atomic_percent": {"Hf": 8.22, "O": 67.11, "Ta": 2.63, "Zr": 22.04}, "how_its_cells_were_made": "The learned potential PET-MAD-S 1.6 cooled 6 melts of about 99 atoms (starting temperature 3900 to 4300 K) at 85 to 270 K/ps, with its pressure corrected to DFT's, to 45% of their starting temperature, and then to 300 K in a few ps. VASP, in r²SCAN+rVV10 without spin, then relaxed each glass's atoms and volume at 0 K. Springs kept the hot anions from pairing. So fast a quench leaves more disorder than a real glass has, and the composition may really crystallise or unmix.", "cell": "Number 4 of 6. One cell's values scatter about the glass's.", "atoms_in_the_cell": {"Hf": 9, "O": 67, "Ta": 2, "Zr": 22}, "structure": {"method": "A learned potential's quench, last relaxed in r²SCAN+rVV10 by our DFT code.", "cubic_cell_side_angstrom": 10.693, "positions_angstrom": {"Hf": [[10.63, 1.23, 4.74], [2.7, 6.36, 1.73], [3.52, 1.48, 4.66], [9.05, 4.02, 3.95], [7.1, 1.67, 6.45], [0.63, 3.03, 1.42], [9.38, 5.1, 10.42], [4.3, 6.34, 9.57], [1.17, 7.95, 9.9]], "O": [[3.09, 0.86, 6.77], [7.79, 3.9, 10.35], [5.95, 2.37, 8.18], [4.58, 1.56, 2.74], [6.85, 5.75, 4.22], [1.88, 2.78, 5.57], [8.66, 0.23, 7.26], [4.0, 8.97, 7.01], [4.2, 10.19, 4.29], [0.22, 3.09, 3.64], [3.47, 3.34, 3.85], [3.05, 3.46, 8.33], [0.26, 3.34, 7.64], [2.43, 6.51, 3.96], [3.14, 6.6, 8.04], [8.78, 5.31, 8.47], [0.68, 8.42, 3.07], [5.46, 2.84, 0.63], [9.68, 7.22, 6.63], [9.2, 4.97, 5.7], [1.95, 8.56, 5.56], [9.11, 0.73, 10.05], [8.92, 7.53, 3.95], [5.26, 2.09, 5.42], [2.98, 7.49, 10.68], [6.85, 3.8, 6.12], [3.66, 5.1, 0.45], [1.28, 1.22, 8.97], [7.56, 8.57, 6.01], [5.59, 7.87, 9.34], [0.37, 6.27, 9.1], [9.98, 9.51, 5.39], [8.68, 9.02, 1.71], [1.93, 4.46, 2.23], [8.19, 8.61, 8.82], [7.07, 0.17, 4.97], [8.38, 2.68, 7.83], [0.54, 9.56, 0.22], [5.36, 4.68, 9.25], [5.97, 10.55, 7.41], [1.29, 5.87, 6.07], [0.49, 0.81, 6.69], [3.88, 7.92, 2.49], [5.89, 9.82, 0.19], [0.8, 1.03, 1.39], [6.53, 6.1, 7.31], [9.37, 2.31, 1.62], [6.38, 9.03, 3.27], [2.61, 9.47, 9.11], [0.82, 6.76, 1.0], [7.23, 0.75, 1.79], [4.69, 5.21, 2.8], [2.63, 2.45, 0.58], [10.68, 5.73, 3.74], [8.99, 7.04, 0.19], [8.94, 2.26, 5.11], [1.78, 0.45, 4.06], [7.17, 3.45, 3.2], [0.1, 3.71, 10.39], [5.09, 7.55, 5.1], [3.97, 5.03, 5.66], [0.25, 9.05, 8.09], [4.06, 0.76, 9.73], [3.23, 10.24, 1.6], [9.24, 4.99, 1.86], [9.66, 0.24, 3.3], [6.41, 6.94, 1.17]], "Ta": [[1.9, 2.35, 7.46], [9.13, 9.07, 7.3]], "Zr": [[7.27, 8.26, 10.67], [7.43, 2.74, 1.36], [2.19, 0.36, 0.02], [7.03, 4.29, 8.19], [4.85, 9.77, 8.88], [1.8, 4.6, 4.36], [8.35, 9.56, 3.95], [10.52, 5.34, 7.43], [5.66, 7.0, 3.01], [3.4, 6.9, 6.07], [0.26, 7.46, 4.89], [5.61, 9.46, 5.65], [9.8, 7.07, 2.08], [5.44, 10.53, 2.1], [1.96, 9.88, 7.17], [7.72, 6.47, 5.88], [5.45, 4.09, 4.68], [3.92, 3.43, 1.82], [4.57, 2.75, 9.48], [9.81, 1.51, 8.4], [9.63, 0.15, 1.18], [2.48, 9.35, 3.28]]}}, "density": {"method": "The volume that VASP's r²SCAN+rVV10 gave after the learned potential's quench.", "known_error": "It was 4% from the measured density (root mean square) in 45 oxide glasses and dense films.", "g_per_cm3": 6.86}, "thermal_conductivity": {"method": "Calculated by the harmonic theory of Allen and Feldman, in r²SCAN+rVV10 without spin, by our plane-wave PAW DFT code. That relaxed the cell's atoms again at its volume, to 0.003 eV/Å, and found its force constants by perturbation theory, at 500 eV and Γ. They were interpolated to 4×4×4 wavevectors, with the long-ranged forces of the Born charges. A mode's diffusivity sums its couplings to the others by the heat flux, and we gave that sum's delta function a Gaussian's standard deviation of 1.1 meV, which is four spacings of the lower half of the modes. The modes have Bose–Einstein statistics, and the structure is frozen at every temperature. Anharmonicity, the long free paths of sound waves, any electrons' heat and a film's interfaces are left out.", "known_error": "It usually reads low, and it failed its check on films. For about 55 bulk oxide glasses at room temperature, it gave a median 0.8 of the measured value, and 0.65 to 1.1 for eight in ten. About a quarter of those were measured as diffusivities, which we multiplied by our own heat capacities. For 19 oxide and nitride films the median was 0.8 too, but that range was 0.5 to 1.6, and it predicted the changes between one laboratory's films no better than assuming none. In–Zn and In–Ga–Zn oxides read 0.45 to 0.75, and no oxide of Hf or Zr could be checked. Other temperatures are nearly unchecked, and the cold values can be much lower still, as Si₃N₄'s was at 100 K.", "cautions": ["Some of these results are doubtful; see the notes after them."], "at_300_k_w_per_m_k": 0.943, "along_x_y_and_z_at_300_k_w_per_m_k": [0.917, 0.954, 0.959], "by_temperature_w_per_m_k": {"100 K": 0.453, "150 K": 0.641, "200 K": 0.777, "250 K": 0.875, "300 K": 0.943, "400 K": 1.03, "500 K": 1.07, "600 K": 1.1}, "notes_on_the_results": {"cautions": ["In this cell, some interpolated modes away from Γ are imaginary, and are left out."]}}, "dielectric_response": {"method": "Perturbation theory in r²SCAN+rVV10 by our DFT code, on a shifted 2×2×2 mesh, with the ions' part from the harmonic modes at Γ. One soft mode can dominate that part in a cell.", "known_error": "These weren't themselves checked against measurements. In 356 oxide cells both constants were a median 2% above those of a method in VASP, whose static constant erred by about 25% against measured oxides. That one was 1.6 to 1.8 times too high for five of nine films with much La or Zr, and only 0.4 to 0.6 of the four highest measured constants, those of Nb₂O₅, SrTa₂O₆, LaLuO₃ and a bismuth borate.", "electronic_dielectric_constant": 4.71, "static_dielectric_constant": 26.3, "mean_born_charges_e": {"Hf": 5.08, "O": -2.58, "Ta": 6.08, "Zr": 5.23}}, "notes_on_the_results": {"remarks": ["1 of the 6 melts showed Bragg peaks at first, and ended amorphous only when cooled again, faster."]}, "run_times": ["r²SCAN+rVV10 relaxation, perturbation theory with a field and Allen–Feldman sums in our DFT code (100 atoms): 573 s on 16 vCPUs (AMD EPYC)."]}